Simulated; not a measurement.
{"formula": "Mn3Si2Te6", "space_group": "P-31c", "property": "lattice thermal conductivity", "of": {"temperature_K": 600}, "method": {"name": "the phonons' Boltzmann equation with three-phonon, four-phonon and isotope scattering but none by spins, and wave-like tunnelling between branches, on forces from r²SCAN+rVV10", "program": "The DFT code, phono3py 4.13 and FourPhonon 1.3, with our own scripts for the force constants", "known_error": "In our test of r²SCAN near 300 K on 7 crystals with such strongly damped phonons, it was typically a factor of 1.4 from the measured value, and mostly too low. None of those was a metal or a magnet, or held hydrogen."}, "notes": ["The crystal is taken as perfectly ordered, and any mixing of its elements on one kind of site, as in a solid solution, would usually lower the conductivity, and greatly if their masses differ widely.", "The conductivity is a mean over directions, for the perfect lattice as it is at 0 K, whether or not that survives to this temperature.", "The force constants were fitted to the forces in 64 randomly displaced supercells, with Born charges found by perturbation theory with PBEsol+U, on the crystal as relaxed in that, with a U of 3.9 eV on Mn.", "The forces are those of the ferrimagnetic state that was calculated, at 0 K. Heat that the spins carry is left out, and so is their scattering of phonons. That scattering would lower the lattice's part, above all where the spins are disordered. In our test at 300 K, MnF₂, MnO and MnTe, and NiO and Fe₂O₃ with a U, came out at 0.7 to 1.4 times their measured conductivities, but Cr₂O₃ at 3.4 times.", "The strongest bonds set the cubic forces' share, which says little of a loosely held atom.", "The carriers' medians are weighted by the heat that each mode carries, and that of the free path needn't be the product of the other two. These medians follow whichever modes still carry the heat, so more scattering can raise them.", "Branches are counted from the lowest at each wavevector.", "The phonons' mesh has 405 wavevectors, and a listed mode's share of the heat is that of all its equivalent wavevectors together. The modes nearest Γ also stand for the longer waves that the mesh misses, so their shares, and those of the lowest frequencies, depend on the mesh.", "Tunnelling between branches is in the conductivity, and is left out of the shares of the heat and of the medians.", "An element's sites are numbered in the order in which the structure lists them.", "The heat capacity and the diffusivity too are the vibrations' alone.", "Wavevectors q are in the reciprocal axes of the conventional cell.", "The values leave out spin–orbit coupling.", "The remaining notes are on the crystal's structure and ground state.", "Without a U, the gap in r²SCAN+rVV10 of a compound with moments on an open d shell can be several times too narrow.", "With spin–orbit coupling a gap in r²SCAN+rVV10 is usually too narrow, so it needn't be nearer the real one than the gap without.", "r²SCAN+rVV10 can choose the wrong magnetic order, or give one to a crystal that really has none."], "caution": "Some of these results are doubtful; see the notes after them.", "values": {"conductivity_W_per_m_K": 0.75, "conductivity_by_axis_W_per_m_K": {"a": 0.82, "b": 0.82, "c": 0.6}, "isotopically_pure_conductivity_W_per_m_K": 0.75, "conductivity_in_100_nm_grains_W_per_m_K": 0.66, "conductivity_by_axis_within_one_100_nm_grain_W_per_m_K": {"a": 0.73, "b": 0.73, "c": 0.51}, "frequency_below_which_heat_is_carried_in_100_nm_grains_cm-1": {"50%": 37, "90%": 83}, "percent_of_heat_by_the_lowest_three_branches_in_100_nm_grains": 56, "lattice_thermal_diffusivity_mm2_per_s": 0.5, "isochoric_heat_capacity_MJ_per_m3_K": 1.49, "heat_carriers": {"median_free_path_nm": 12, "median_speed_km_per_s": 1.9, "median_lifetime_ps": 5.3, "percent_of_heat_capacity_that_carries_half_the_heat": 0.81}, "frequency_below_which_heat_is_carried_cm-1": {"50%": 34, "90%": 77}, "percent_of_heat_by_frequency_cm-1": {"0 to 20": 17, "20 to 30": 27, "30 to 40": 16, "40 to 50": 20, "50 to 60": 5, "60 to 70": 3, "70 to 80": 3, "80 to 90": 3, "90 to 100": 2, "over 100": 5}, "percent_of_heat_by_branch": {"1": 15, "2": 18, "3": 27, "4": 6, "5": 12, "6": 3, "7 to 66": 18}, "modes_that_carry_the_most_heat": [{"branch": 3, "at": "q = (1/9, 0, 0)", "equivalent_wavevectors": 6, "frequency_cm-1": 24, "speed_km_per_s": 3.8, "lifetime_ps": 17, "percent_of_heat": 9.0}, {"branch": 3, "at": "q = (1/9, 0, 1/5)", "equivalent_wavevectors": 12, "frequency_cm-1": 28, "speed_km_per_s": 3.5, "lifetime_ps": 7.2, "percent_of_heat": 5.2}, {"branch": 3, "at": "q = (0, 0, 1/5)", "equivalent_wavevectors": 2, "frequency_cm-1": 15, "speed_km_per_s": 3.0, "lifetime_ps": 49, "percent_of_heat": 4.5}, {"branch": 1, "at": "q = (1/9, 0, 1/5)", "equivalent_wavevectors": 12, "frequency_cm-1": 15, "speed_km_per_s": 1.9, "lifetime_ps": 18, "percent_of_heat": 4.0}, {"branch": 2, "at": "q = (1/9, 0, 0)", "equivalent_wavevectors": 6, "frequency_cm-1": 14, "speed_km_per_s": 2.3, "lifetime_ps": 15, "percent_of_heat": 3.0}, {"branch": 2, "at": "q = (1/9, 0, 1/5)", "equivalent_wavevectors": 12, "frequency_cm-1": 17, "speed_km_per_s": 2.2, "lifetime_ps": 9.4, "percent_of_heat": 2.8}, {"branch": 5, "at": "q = (2/9, 0, 1/5)", "equivalent_wavevectors": 12, "frequency_cm-1": 46, "speed_km_per_s": 2.7, "lifetime_ps": 5.1, "percent_of_heat": 1.7}, {"branch": 5, "at": "q = (1/9, 0, 2/5)", "equivalent_wavevectors": 12, "frequency_cm-1": 35, "speed_km_per_s": 2.8, "lifetime_ps": 4.7, "percent_of_heat": 1.7}], "heat_capacity_weighted_anharmonic_linewidth_percent_of_frequency": 6.5, "that_linewidth_without_four_phonon_scattering_percent": 3.9, "cubic_forces_at_classical_thermal_displacements_percent_of_harmonic": 27, "four_phonon_percent_of_heat_carrying_phonons_scattering": 15, "tunnelling_percent_of_conductivity": 29}, "structure": {"cell": {"a": 7.026, "c": 14.075}, "sites": [["Mn", "2c", "1/3", "2/3", 0.25], ["Mn", "4f", "1/3", "2/3", 0.0018], ["Si", "4e", 0, 0, 0.0824], ["Te", "12i", 0.0024, 0.347, 0.6281]], "relaxed_in": "r²SCAN+rVV10", "starting_structure": "a calculated one from the Open Quantum Materials Database"}, "ground_state": {"method": "r²SCAN+rVV10", "program": "dft", "energy_above_hull_meV_per_atom": 3, "magnetic_order": "ferrimagnetic"}, "notes_on_the_results": {"notes": ["The conductivity would be 13% higher without four-phonon scattering, and unchanged in the relaxation-time approximation.", "Our own correction for the longest sound waves, which phono3py's mesh samples poorly, gives 9% of the conductivity.", "The grains' walls are taken to scatter every phonon. The conductivity in grains includes 0.22 W/(m K) of tunnelling, which was calculated again with the walls' scattering added to the modes' widths. The values by axis within one grain include tunnelling.", "Tunnelling isn't calculated again for the mean values without four-phonon scattering and with one isotope of each element, but is held at 0.22 W/(m K).", "By the fitted force constants, the lowest optical mode at Γ is 34 cm⁻¹, moving the atoms mostly perpendicular to c, with 78% of its kinetic energy on Te and 17% on Mn (17% on Mn2); and the lowest mode of the waves that double the cell, at A, is 22 cm⁻¹, moving the atoms mostly perpendicular to c, with 78% of its kinetic energy on Te and 17% on Mn (13% on Mn2). Under 40 cm⁻¹ the fit can be off by tens of cm⁻¹, and can hide a weak instability. A mode can be low because its atoms are heavy, so these shares needn't show which atom is held most loosely.", "At 600 K its phonons are strongly damped. Heat then also shifts their frequencies, which is left out, and can change the value by a third or more.", "A separate calculation of its harmonic spectrum, by frozen waves, found no imaginary mode at its own wavevectors.", "The remaining notes are on the crystal's structure and ground state.", "In rougher runs, whose k-points may differ, another magnetic order lies only 3.4 meV per Mn above the one that is given, and has a gap in r²SCAN+rVV10 that is about 0.4 eV wider.", "The ground state's band edges weren't searched for again with spin–orbit coupling, so its gap with that may be too wide."]}, "run_times": {"this_property": ["Drawing of randomly displaced supercells: 1 s on 4 vCPUs (AMD EPYC).", "r²SCAN+rVV10 single point, 68 runs (spin-polarised): from 25 s (66 atoms, 3 k-points) to 4.2 min (88 atoms, 2×2×2 k-mesh) on 16 vCPUs, summing to 78 min.", "PBEsol+U single point (22 atoms, 32 k-points, spin-polarised): 30 s on 4 vCPUs (AMD EPYC).", "PBEsol+U single point, 2 runs (22 atoms, spin-polarised): 15 s (75 k-points) and 19 s (96 k-points) on 16 vCPUs (AMD EPYC).", "PBEsol+U relaxation (22 atoms, 32 k-points, spin-polarised, 6 steps): 23 s on 16 vCPUs (AMD EPYC).", "PBEsol+U single point with band energies, 2 runs (22 atoms, 75 k-points, spin-polarised): 24 s (bands at 10 k-points) and 40 s (bands at 35 k-points) on 16 vCPUs (AMD EPYC).", "PBEsol+U DFPT permittivity and Born charges with their ground state (22 atoms, 48 k-points, 360-point k-mesh for the field's response in a reduced basis, spin-polarised): 16 min on 32 vCPUs (Intel Xeon).", "phono3py and FourPhonon, phonon Boltzmann transport with three-phonon scattering and randomly sampled four-phonon processes, after a fit of force constants to given forces (22 atoms, 405 three-phonon q-points): 5.0 min on 16 vCPUs (AMD EPYC).", "Together these used 31 vCPU-hours."]}}